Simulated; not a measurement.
{"formula": "Ba2SrCaSe4", "space_group": "P2/m", "property": "dielectric response", "method": {"name": "r²SCAN perturbation theory for the field, and r²SCAN+rVV10 finite displacements for the vibrations, at 0 K", "program": "dft", "known_error": "In our tests against measurements, in r²SCAN, electronic permittivities of main-group and closed-shell compounds were typically 4% too high (65 crystals), and static ones under 20 were 4% off (85, mostly measured at room temperature)."}, "notes": ["The indices and the reflectance, at normal incidence, hold well below the gap and above the vibrations, and the polarisability is by Clausius and Mossotti's relation. A single permittivity is a mean over directions, and the single index and the reflectance follow from the mean electronic permittivity. The principal indices are listed lowest first, and the birefringence is their spread.", "Tensors have x along a and y in the plane of a and b, and a Born tensor is that of the atom at its site's listed position, with a row for each direction of the field. An element's sites are numbered in the structure's order.", "The listed frequencies are harmonic, at Γ and transverse, with each degenerate set given once. Stability away from Γ wasn't calculated.", "The remaining notes are on the crystal's structure and ground state.", "The gap in r²SCAN+rVV10 is typically 20 to 30% too narrow, by our tests."], "values": {"static_permittivity": 11.6, "electronic_permittivity": 4.92, "ionic_permittivity": 6.72, "refractive_index": 2.22, "principal_refractive_indices": [2.213, 2.214, 2.225], "birefringence": 0.012, "reflectance_below_the_gap": 0.143, "electronic_polarisability_Å3_per_formula_unit": 34.6, "static_permittivity_tensor": [[11.6, 0, 0], [0, 11.6, 0], [0, 0, 11.7]], "electronic_permittivity_tensor": [[4.9, 0, 0], [0, 4.9, 0], [0, 0, 4.95]], "born_charges_e": [{"site": "Ba1", "mean": 2.57, "tensor": [[2.57, 0, 0.02], [0, 2.49, 0], [0.02, 0, 2.66]]}, {"site": "Ba2", "mean": 2.54, "tensor": [[2.43, 0, -0.02], [0, 2.51, 0], [-0.02, 0, 2.67]]}, {"site": "Sr", "mean": 2.34, "tensor": [[2.42, 0, 0.03], [0, 2.36, 0], [0.03, 0, 2.24]]}, {"site": "Ca", "mean": 2.38, "tensor": [[2.38, 0, -0.03], [0, 2.44, 0], [-0.03, 0, 2.3]]}, {"site": "Se1", "mean": -2.45, "tensor": [[-2.47, 0, 0.04], [0, -2.43, 0], [0.03, 0, -2.46]]}, {"site": "Se2", "mean": -2.46, "tensor": [[-2.43, 0, -0.03], [0, -2.48, 0], [-0.03, 0, -2.48]]}], "infrared_active_frequencies_cm-1": [60, 61, 87, 92, 92, 97, 109, 123, 130, 140, 142, 142, 148, 174, 188], "permittivity_that_each_adds": [0.01, 0.02, 0.02, 0.3, 0.37, 0.15, 0.59, 1.3, 0.89, 0.81, 0.95, 0.62, 0.26, 0.22, 0.22], "other_optical_frequencies_cm-1": [103, 104, 122, 123, 142, 153], "highest_polar_longitudinal_frequency_cm-1": 218}, "structure": {"cell": {"a": 7.763, "b": 4.484, "c": 7.786, "beta": 109.41}, "sites": [["Ba", "1a", 0, 0, 0], ["Ba", "1e", 0.5, 0.5, 0], ["Sr", "1f", 0, 0.5, 0.5], ["Ca", "1g", 0.5, 0, 0.5], ["Se", "2m", 0.2496, 0, 0.7316], ["Se", "2n", 0.2628, 0.5, 0.2718]], "relaxed_in": "r²SCAN+rVV10", "starting_structure": "a calculated one from the Alexandria database"}, "ground_state": {"method": "r²SCAN+rVV10", "program": "dft", "energy_above_hull_meV_per_atom": 31, "magnetic_order": "none"}, "notes_on_the_results": {"notes": ["Of the 6.72 that the ions add to the mean permittivity, 1.30 comes from the vibration at 123 cm⁻¹ (kinetic energy 41% Ba, 36% Se and 15% Sr), 0.95 from that at 142 cm⁻¹ (56% Se and 33% Sr) and 0.89 from that at 130 cm⁻¹ (40% Ba, 37% Se and 14% Ca). The lowest vibration that adds 0.1 or more is at 92 cm⁻¹ (57% Ba, 24% Sr and 13% Se), and adds 0.30. The polar vibrations' mean frequency, weighted by what each adds and taken over inverse squares, is 125 cm⁻¹.", "The lowest optical vibration's kinetic energy is 54% Ba and 36% Se, and the highest one's 77% Ca and 12% Ba.", "The structure's symmetry forbids piezoelectricity."]}, "run_times": {"this_property": ["r²SCAN+rVV10 finite-difference Γ-point phonons with their ground state (8 atoms, 54 k-points): 91 s on 16 vCPUs (Intel Xeon).", "r²SCAN DFPT permittivity and Born charges with their ground state (8 atoms, 54 k-points, further k-points of its own for the field's response): 34 s on 16 vCPUs (Intel Xeon).", "Together these used 33 vCPU-minutes."]}}